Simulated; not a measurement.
{"formula": "CaIrO3", "space_group": "R-3", "property": "altermagnetism and spin splitting", "method": {"name": "r²SCAN", "program": "dft", "known_error": "Its classing of a given order agreed with a second analysis for all 137 antiferromagnets in our tests, so it is as sure as the calculated order and structure."}, "notes": ["These values belong to the calculated collinear order, which may well not be the real one, and another order would have others.", "The values leave out spin–orbit coupling.", "The remaining notes are on the crystal's structure and ground state.", "Without a U, r²SCAN can turn an insulating oxide or halide with moments into a metal.", "The magnetic orders were compared without spin–orbit coupling, which is strong on Ir, and can change which is lowest.", "r²SCAN can give a metal moments that are too large, or that the real one lacks, and can choose the wrong order."], "caution": "The crystal's structure or ground state is in some doubt; see the notes after the results.", "structure": {"cell": {"a": 5.456, "c": 14.7}, "sites": [["Ca", "6c", 0, 0, 0.1366], ["Ir", "6c", 0, 0, 0.3386], ["O", "18f", 0.014, 0.384, 0.9271]], "relaxed_in": "r²SCAN", "starting_structure": "a calculated one from the Open Quantum Materials Database"}, "values": {"is_altermagnet": false, "largest_spin_moment_within_a_sphere_μB": 0.45}, "ground_state": {"method": "r²SCAN", "program": "dft", "energy_above_hull_meV_per_atom": 110, "magnetic_order": "antiferromagnetic", "kind_of_order_is_decided_in_this_method": false}, "notes_on_the_results": {"notes": ["In the calculated order, spins are parallel out to 3.15 Å, and opposed in all of the Ir–Ir pairs at 4.75 Å and in none at 5.46 Å. The real crystal's pattern can be another.", "It isn't an altermagnet, since a translation takes one spin's atoms to the other's, which makes the two spins' bands the same at every k-point. None of the orders that were searched is one.", "The remaining notes are on the crystal's structure and ground state.", "The crystal lies 110 meV per atom above another structure of this formula, a measured one (COD 9010357) in space group Cmcm.", "The magnetic order is undecided, since the lowest states are too close to rank with confidence.", "The Ir ions lie on a symmetry axis and, by a rough count from the net moment, may have their d level partly filled, and no run started from a Jahn–Teller distortion that alternates from ion to ion. So r²SCAN could have missed a gap that needs such a distortion, or an order of the orbitals or charges.", "Spin–orbit coupling takes the ground state's density of states at the Fermi level from 0.08 to 0.19 per eV per atom."]}}